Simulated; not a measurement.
{"formula": "MgAmSi2O6", "space_group": "C2/c", "property": "refractive index and optical absorption", "method": {"name": "r²SCAN by independent particles, moved to HSE06's gap, without excitons, local fields, phonons or spin–orbit coupling", "program": "dft", "known_error": "In our test on PbTe, whose gap spin–orbit coupling nearly closes, this method falsely made it a solar cell of 28% efficiency."}, "notes": ["Spin–orbit coupling, which is left out, splits a partly filled f shell, and may change the gap and this spectrum markedly.", "The onsets share the error of HSE06's gap. We have no test on such magnets, and in our tests on four magnetic dioxides of actinides HSE06 missed the measured gap by 0.3 eV on average.", "The remaining notes are on the crystal's structure and ground state.", "Nearly all the compounds of Am from which the hull is built are copies of like elements' compounds, so a missing competing phase is likelier than usual.", "A partly filled 5f shell has several states in r²SCAN, and a calculation can end in one that is up to 0.1 eV per atom above the lowest, with another gap and another ranking of the magnetic orders. In our tests against measurement, r²SCAN bound trivalent americium too weakly, by about 0.8 eV for each Am atom, and tetravalent by 0.4. So it can make americium divalent where it really isn't.", "The ground state's moments on americium are the spins alone, without the orbital moments that spin–orbit coupling brings. In trivalent americium, the usual kind, the orbital moment cancels the spin, so americium may really have no moment.", "r²SCAN puts the filled 5f levels of americium too high and the empty ones too low, so the real gap may be much wider than r²SCAN's, as it was by 1.5 to 2 eV in our tests of three dioxides.", "The ground state's band edges weren't searched for again with spin–orbit coupling, so its gap with that may be too wide. The ground state's two gaps alone don't show whether spin–orbit coupling has inverted the bands.", "With spin–orbit coupling a gap in r²SCAN is usually too narrow, unless the bands are inverted, so it needn't be nearer the real one than the gap without.", "r²SCAN can choose the wrong magnetic order, or give one to a crystal that really has none."], "caution": "Some of these results are doubtful; see the notes after them.", "structure": {"cell": {"a": 9.877, "b": 9.21, "c": 5.312, "beta": 104.71}, "sites": [["Mg", "4e", 0, 0.0927, 0.25], ["Am", "4e", 0, 0.6934, 0.25], ["Si", "8f", 0.2191, 0.4087, 0.2887], ["O", "8f", 0.1133, 0.0792, 0.6346], ["O", "8f", 0.1456, 0.2551, 0.2125], ["O", "8f", 0.1576, 0.4861, 0.5224]], "relaxed_in": "r²SCAN", "starting_structure": "a guess, made by putting other elements into another crystal's structure, with its cell estimated from like compounds, by learned potentials and a fit to DFT's volumes"}, "values": {"refractive_index_at_long_wavelengths": 1.81, "electronic_permittivity": 3.28, "refractive_index_at_589_nm": 1.86, "refractive_index_at_589_nm_by_polarisation": {"at 27° from c": 1.85, "along b": 1.85, "at 42° from a": 1.88}, "birefringence_at_long_wavelengths": 0.026, "birefringence_at_589_nm": 0.027, "abbe_number": null, "onset_of_direct_absorption_at_1_per_μm_eV": 3.35, "onset_above_band_gap_eV": 1.38, "onset_of_direct_absorption_at_10_per_μm_eV": 3.76, "direct_absorption_at_589_nm_per_μm": 0.1, "efficiency_of_an_ideal_solar_cell_0.5_μm_thick_by_direct_absorption_percent": 7.0}, "ground_state": {"method": "r²SCAN", "program": "dft", "energy_above_hull_meV_per_atom": 28, "magnetic_order": "antiferromagnetic", "kind_of_order_is_decided_in_this_method": false}, "notes_on_the_results": {"notes": ["Spin–orbit coupling takes much of r²SCAN's gap, so this spectrum, which lacks it, may be far from the real one.", "Every transition is moved up by 1.34 eV, which makes the least direct gap 1.99 eV, as in HSE06. That is also its band gap, to within 0.02 eV.", "The transition across r²SCAN's least direct gap is forbidden or nearly so: its Kane energy 2|p|²/m is under 0.01 eV. No transition at that point up to 3.0 eV higher has a mean Kane energy of 1 eV.", "Direct absorption that is under 1 per μm, but can still matter in a thick piece, begins at the least direct gap of 1.99 eV.", "Some polarisation reaches 1 per μm at 3.20 eV, and at 3.50 eV all of them do, a spread of 0.31 eV. The first polarisation lies nearly perpendicular to the bc plane and the last along b, 90° apart.", "Up to 9 eV, the mean ε₂, smoothed by 0.1 eV, has peaks of 1.5 at 3.9 eV, 1.3 at 4.3 eV and 1.2 at 4.9 eV.", "Light of 589 nm lies above the direct gap, so the index there is the real part of a complex one, which we haven't tested and which can change fast with the wavelength. The mean index rises by 0.0349 from 656 to 486 nm, for an Abbe number of 24.7, which doesn't count, since the crystal absorbs at or near those wavelengths.", "Sunlight (AM1.5G) offers 15.3 mA/cm² above the band gap of 1.97 eV, of which a film 500 nm thick on a mirror, with no reflection at its front, absorbs 4.6. With only the radiative loss of a perfect absorber with that gap, a film's efficiency would be 7.0%. That is as uncertain as the absorption near the edge.", "The shift exceeds the gap that it corrects, so the strength of the absorption near the edge is uncertain. Where that absorption is strong, the index is uncertain too, even at long wavelengths. In a magnet one shift for all transitions is crude, and those within an ion's own shell, which colour many such crystals, are missing. With Am, spin–orbit coupling could lower the edge by anything from almost nothing to about 1.2 eV, and no value from this spectrum is corrected for that. If p, d or f levels of Am form a band edge, spin–orbit coupling mixes them, which can brighten a weak or forbidden transition, though not one that parity forbids, and can shrink the spread between polarisations. r²SCAN misplaces the f levels of Am, so the transitions from or to them are unreliable.", "The remaining notes are on the crystal's structure and ground state.", "The magnetic order is undecided, since the lowest states are too close to rank with confidence.", "The gap depends on the order: in r²SCAN and on the same k-points, another state, with a net moment of 7.0 μB per formula unit, has a gap that is 0.16 eV narrower."]}, "run_times": {"this_property": ["HSE06 single point with band energies (40 atoms, 20 k-points, bands at 6 k-points, spin-polarised): 20 min on 16 vCPUs (Intel Xeon).", "PBEsol+U single point (40 atoms, 6 k-points, spin-polarised): 36 s on 4 vCPUs (Intel Xeon).", "HSE06 single point (40 atoms, 20 k-points, spin-polarised): 10 min on 16 vCPUs (Intel Xeon).", "r²SCAN single point with independent-particle optics, 2 runs (40 atoms, 90 k-points, spin-polarised): 3.4 min (1 k-point for the optics, 98 empty bands) and 46 min (155 empty bands, k·p interpolation between the k-points) on 16 vCPUs (Intel Xeon).", "Together these used 21 vCPU-hours."]}}